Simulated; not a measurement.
{"formula": "MgBe2Se3", "space_group": "Cc", "property": "band gap's change with temperature", "method": {"name": "the non-adiabatic theory of Allen, Heine and Cardona, with r²SCAN's electrons and harmonic phonons from displaced atoms in a supercell, and a learned potential's thermal expansion", "program": "VASP 6.6.1, with our DFT code for the Born charges, the electronic permittivity and the expansion's effect on the gap; UPET 0.3.1 for the learned potentials; phonopy 4.13.0 to test the phonons; and our own scripts for the force constants, the longest polar waves, Fröhlich's estimate and the expansion", "known_error": "In our tests on tetrahedral group IV, III–V and II–VI semiconductors, 12 slopes near 300 K were typically 12% off measurement, mostly too gentle, and 15 zero-point shifts 40% off (most against the values in Miglio et al., arXiv:2011.12765), mostly too large in size, but other crystals may err far more: in LiH the method missed nearly all of the gap's measured fall from 0 to 300 K."}, "notes": ["Each shift, and each change of the cell, is from the static crystal, whose atoms are at rest. A band edge's shift is positive upward in energy. The edges' wave vectors are the ground state's, and a real or warm crystal may order its valleys otherwise. Excitons, spin–orbit coupling and the phonons' anharmonicity are left out.", "The thermal expansion is by the quasi-harmonic approximation to first order, in the learned potential PET-OMAD, on a structure that the potential relaxed and DFT didn't. Its strains are put on the cell that is given, and DFT gives their effect on the gap.", "Such potentials' expansions are typically 10 to 20% off measurement, and sometimes far more, and they often err on which axis expands more.", "The phonons were calculated in one supercell, of 96 atoms and with one wave vector for its electrons, and interpolated to a mesh of 12×12×12, with a correction for longer polar waves.", "The interpolation has the atoms' dipoles but not their quadrupoles, which overstates the piezoelectric coupling to sound, and can steepen the gap's fall by a few hundredths of a meV/K.", "Fröhlich's binding, αħω, is what the field of the polar phonons alone would give a carrier at its band edge, and is only for comparison. Its mass is the square of the mean of √m over directions and over the edge's bands, a polar phonon's energy from the edge.", "A band edge's k is in the reciprocal vectors of the cell that is given.", "The gap at 300 K is the ground state's gap plus the shift, so it has that gap's error.", "The remaining notes are on the crystal's structure and ground state.", "The gap in r²SCAN is typically 20 to 30% too narrow, by our tests."], "values": {"slope_at_300_K_meV_per_K": -0.39, "zero_point_shift_meV": -143, "shift_at_300_K_meV": -212, "change_from_0_to_300_K_meV": -69, "band_gap_at_300_K_in_r²SCAN_eV": 2.96, "by_vibrations_at_a_fixed_lattice": {"slope_at_300_K_meV_per_K": -0.44, "zero_point_shift_meV": -160, "shift_at_300_K_meV": -237}, "by_thermal_expansion": {"slope_at_300_K_meV_per_K": 0.05, "zero_point_shift_meV": 16, "shift_at_300_K_meV": 25}, "valence_edge_at_a_fixed_lattice": {"at": "Γ", "slope_at_300_K_meV_per_K": 0.28, "zero_point_shift_meV": 91, "shift_at_300_K_meV": 142}, "conduction_edge_at_a_fixed_lattice": {"at": "the zone-boundary point k = (0, 1, 0)", "slope_at_300_K_meV_per_K": -0.17, "zero_point_shift_meV": -68, "shift_at_300_K_meV": -95}, "frohlich_coupling": {"hole": 0.96, "electron": 0.63}, "frohlich_binding_meV": {"hole": 53, "electron": 35}, "frohlich_mass_m_e": {"hole": 0.9, "electron": 0.39}, "mean_electronic_permittivity": 5.2, "mean_static_permittivity": 7.7, "mean_polar_phonon_meV": 55, "mean_phonon_meV": 34, "rms_displacement_along_one_axis_pm": {"Be": {"0 K": 7.0, "300 K": 10.0}, "Mg": {"0 K": 5.8, "300 K": 10.4}, "Se": {"0 K": 4.1, "300 K": 8.7}}, "volume_change_in_a_learned_potential_percent": {"0 K": 0.78, "300 K": 1.03}, "axes_change_at_300_K_in_a_learned_potential_percent": {"a": 0.24, "b": 0.3, "c": 0.42}}, "structure": {"cell": {"a": 6.624, "b": 11.589, "c": 6.565, "beta": 108.44}, "sites": [["Mg", "4a", 0, 0.0877, 0], ["Be", "4a", 0.0024, 0.4167, 0.9946], ["Be", "4a", 0.4961, 0.2431, 0.9937], ["Se", "4a", 0.3549, 0.3986, 0.0964], ["Se", "4a", 0.3594, 0.2315, 0.6274], ["Se", "4a", 0.4054, 0.0803, 0.1305]], "relaxed_in": "r²SCAN", "starting_structure": "a calculated one from the Alexandria database"}, "ground_state": {"method": "r²SCAN", "program": "our DFT code", "energy_above_hull_meV_per_atom": 51, "band_gap_eV": 3.18, "magnetic_order": "none"}, "notes_on_the_results": {"notes": ["A second learned potential, PET-MAD, gives its own expansion, likewise of a structure that it relaxed, which moves the gap by +16 meV at 0 K and +23 meV at 300 K, with a slope of +0.044 meV/K.", "Halving that mesh moves the shifts at 0 and 300 K by 13 and 2 meV, and the slope by 0.06 meV/K.", "In VASP's runs for the vibrations, the gap between the wave vectors of the ground state's edges is 3.18 eV before any shift."]}, "run_times": {"this_property": ["Our DFT code, r²SCAN single point, 8 runs (12 atoms): from 9 s (36 k-points) to 32 s (192 k-points) on 4 vCPUs (Intel Xeon), summing to 3.6 min.", "Our DFT code, r²SCAN DFPT permittivity and Born charges with their ground state (12 atoms, 36 k-points, further k-points of its own for the field's response): 27 s on 16 vCPUs (AMD EPYC).", "The learned potential PET-OMAD, relaxation, and quasi-harmonic phonons in supercells (12-atom unit cell): 2.3 min on 4 vCPUs (AMD EPYC).", "Our DFT code, r²SCAN single point with band energies, 7 runs (12 atoms, 36 k-points): from 19 s (bands at 44 k-points) to 23 s (bands at 58 k-points) on 4 vCPUs (Intel Xeon), summing to 2.6 min.", "The learned potential PET-MAD, relaxation, and quasi-harmonic phonons in supercells (12-atom unit cell): 3.1 min on 4 vCPUs (AMD EPYC)."]}}